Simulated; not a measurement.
{"formula": "AgSb3S5", "space_group": "C2/m", "property": "electronic permittivity and Born charges", "method": {"name": "HSE06 perturbation theory, with the ions held, on the structure from r²SCAN", "program": "dft", "known_error": "In our tests of HSE06 on 19 crystals without moments, the electronic permittivity was typically 2% from the measured one, and at worst 35% too low."}, "notes": ["The values leave out spin–orbit coupling.", "The remaining notes are on the crystal's structure and ground state.", "r²SCAN puts Cu's and Ag's filled d levels too high, so such a compound's gap is typically 0.6 to 1.1 eV too narrow, and can close."], "caution": "Some of these results are doubtful; see the notes after them.", "structure": {"cell": {"a": 13.368, "b": 3.936, "c": 16.307, "beta": 96.68}, "sites": [["Ag", "2a", 0, 0, 0], ["Ag", "2d", 0, 0.5, 0.5], ["Sb", "4i", 0.0201, 0, 0.2871], ["Sb", "4i", 0.2449, 0, 0.613], ["Sb", "4i", 0.285, 0, 0.1057], ["S", "4i", 0.0748, 0, 0.863], ["S", "4i", 0.145, 0, 0.4413], ["S", "4i", 0.3452, 0, 0.9671], ["S", "4i", 0.3515, 0, 0.7538], ["S", "4i", 0.4051, 0, 0.3528]], "relaxed_in": "r²SCAN", "starting_structure": "a guess, made by putting other elements into another crystal's structure, and relaxing or resizing it with learned potentials"}, "values": {"electronic_permittivity": null, "refractive_index": null, "principal_refractive_indices": null, "birefringence": null, "reflectance_below_the_gap": null, "electronic_polarisability_Å3_per_formula_unit": null, "electronic_permittivity_tensor": null, "born_charges_e": null}, "ground_state": {"method": "r²SCAN", "program": "dft", "energy_above_hull_meV_per_atom": 35, "magnetic_order": "none"}, "notes_on_the_results": {"notes": ["The numbers that follow are only as calculated, and are too unsure to count as results. The response to a field didn't converge with the k-points of our usual mesh, and no finer one was run.", "Electronic permittivity ε∞, with the ions held: 15.95 along b, and from 10.73 to 13.47 in the plane of a and c, with a mean of 13.38. Well below the gap and above the vibrations, the mean gives a refractive index of 3.658, and the birefringence is 0.718.", "Born charges in e, as means over directions, with their range over an element's sites: Ag +1.49 to +1.58, Sb +4.91 to +6.75, S −4.26 to −3.01.", "Where the gap without exact exchange is narrow or closed, as it is here, HSE06's electronic permittivity can be far off.", "The structure's stability wasn't tested in HSE06. In r²SCAN a vibration at Γ is imaginary, at 64i cm⁻¹."]}, "run_times": {"this_property": ["HSE06 single point (18 atoms, 24 k-points): 49 s on 16 vCPUs (Intel Xeon).", "HSE06 DFPT permittivity and Born charges with their ground state (18 atoms, 24 k-points): 46 min on 32 vCPUs (Intel Xeon).", "Together these used 25 vCPU-hours."]}}